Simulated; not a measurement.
{"formula": "TlAuPaTe4", "space_group": "P2_1/m", "property": "plasma frequency and Fermi velocity", "method": {"name": "r²SCAN+rVV10", "program": "The DFT code and BoltzTraP2 26.3.1", "known_error": "In our tests on 28 metals, its plasma frequencies missed the measured ones by 13% in the median and were mostly too high, most of all in the magnets Fe and FeSn, at 1.7 and 2.6 times the measured."}, "notes": ["BoltzTraP2 interpolated the bands from 380 irreducible k-points. The sums over the Fermi surface are at 300 K, without spin–orbit coupling. The plasma frequency is Drude's, unscreened. All electrons are taken to have one mean free path λ, which isn't calculated. Correlations that make electrons heavier are left out.", "In reality an actinide's 5f bands are much changed by spin–orbit coupling and by correlation, which are left out, so these figures are only a rough guide wherever those bands reach the Fermi level.", "The remaining notes are on the crystal's structure and ground state.", "Few compounds of Pa have been made, so a missing competing phase is likelier than usual.", "DFT can miss strong correlation in the 5f bands of protactinium, so the real states at the Fermi level may be quite different."], "caution": "Some of these results are doubtful; see the notes after them.", "values": {"plasma_frequency_eV": 1.89, "rms_fermi_velocity_1e5_m_per_s": 4.36, "resistivity_times_mean_free_path_1e-16_ohm_m2": 65.8, "lowest_plasma_frequency_eV": 0.18, "highest_plasma_frequency_eV": 3.25, "resistivity_times_mean_free_path_along_best_axis_1e-16_ohm_m2": 22.5, "resistivity_times_mean_free_path_along_worst_axis_1e-16_ohm_m2": null}, "structure": {"cell": {"a": 7.567, "b": 6.232, "c": 9.784, "beta": 111.84}, "sites": [["Tl", "2e", 0.2161, 0.25, 0.0576], ["Au", "2e", 0.7237, 0.25, 0.6881], ["Pa", "2e", 0.2781, 0.25, 0.5646], ["Te", "2e", 0.5578, 0.25, 0.8821], ["Te", "2e", 0.5572, 0.25, 0.3912], ["Te", "4f", 0.0369, 0.508, 0.7087]], "relaxed_in": "r²SCAN+rVV10", "starting_structure": "a calculated one from the Alexandria database"}, "ground_state": {"method": "r²SCAN+rVV10", "program": "dft", "energy_above_hull_meV_per_atom": 32, "magnetic_order": "none"}, "notes_on_the_results": {"notes": ["The plasma frequency is 3.25 eV along b, 0.37 at 4° from a and 0.18 at 4° from the normal to the ab plane, with a root mean square of 1.89. On their own k-mesh, these sums have 0.22 states per eV and atom at the Fermi level.", "The resistivity times λ is 22.5 × 10⁻¹⁶ Ω m² along b, 1200 at 7° from a and 3400 at 7° from the normal to the ab plane, with a harmonic mean of 65.8. A product of over 999 isn't given as a value, since it is only rough, and the k-mesh's noise can make it far too low.", "A plasma frequency under 0.2 eV may be mostly the k-mesh's noise.", "Its free electrons move almost only along one direction. Such a metal often opens a gap by a Peierls distortion, which needs a larger cell or less symmetry than the relaxation allows.", "The remaining notes are on the crystal's structure and ground state.", "Spin–orbit coupling takes the ground state's density of states at the Fermi level from 0.23 to 0.39 per eV per atom."]}, "run_times": {"this_property": ["r²SCAN+rVV10 single point with band energies, 5 runs (14 atoms, 120 k-points): from 29 s (bands at 144 k-points) to 73 s (bands at 380 k-points) on 16 vCPUs (Intel Xeon), summing to 4.2 min.", "BoltzTraP2, band interpolation and Boltzmann transport, 3 runs (14 atoms, 8 bands): from 3 s (144 irreducible k-points) to 4 s (63 irreducible k-points) on 4 vCPUs (AMD EPYC), summing to 10 s.", "Together these used 68 vCPU-minutes."]}}